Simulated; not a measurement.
{"formula": "AlSiP3", "space_group": "Pnma", "property": "Raman spectrum", "method": {"name": "harmonic modes at Γ, from force constants, Born charges and Raman tensors by perturbation theory in r²SCAN, with Placzek's formula for a powder's areas at 532 nm and 300 K, off resonance", "program": "The DFT code, with our own scripts for the modes, their symmetries and their areas", "known_error": "In our tests on 40 insulators, half of 110 measured Raman lines were met within 1.4%, and nine in ten within 7%; the line of largest area was the one that is measured strongest in 8 of 10 crystals (whose spectra we took from memory), and no efficiency was set against a measured one."}, "notes": ["Strongest means of largest area. Widths aren't calculated, and a narrow line may stand taller.", "Only a few kinds of bond are examined in naming a mode's motion, so it may also stretch others."], "caution": "Some of these results are doubtful; see the notes after them.", "values": {"lines_allowed_by_symmetry": 24, "strongest_line_cm-1": 342, "strongest_line_percent_of_area": 18, "strongest_line_efficiency_1e-9_per_cm_per_sr": 1500, "total_efficiency_1e-9_per_cm_per_sr": 8500, "lines": [{"frequency_cm-1": 156, "symmetry": "B2g", "area_percent_of_strongest": 8, "kinetic_energy_and_motion": "P 61%, Si 39%"}, {"frequency_cm-1": 161, "symmetry": "Ag", "area_percent_of_strongest": 44, "kinetic_energy_and_motion": "P 55%, Si 45%"}, {"frequency_cm-1": 200, "symmetry": "Ag", "area_percent_of_strongest": 31, "kinetic_energy_and_motion": "P 57%, Si 43%"}, {"frequency_cm-1": 229, "symmetry": "B1g", "area_percent_of_strongest": 23, "kinetic_energy_and_motion": "P 71%, Si 29%"}, {"frequency_cm-1": 239, "symmetry": "B2g", "area_percent_of_strongest": 29, "kinetic_energy_and_motion": "P 58%, Si 42%"}, {"frequency_cm-1": 252, "symmetry": "B3g", "area_percent_of_strongest": 6, "kinetic_energy_and_motion": "P 64%, Si 36%"}, {"frequency_cm-1": 262, "symmetry": "B3g", "area_percent_of_strongest": 24, "kinetic_energy_and_motion": "P 94%"}, {"frequency_cm-1": 289, "symmetry": "B1g", "area_percent_of_strongest": "<1", "kinetic_energy_and_motion": "P 86%"}, {"frequency_cm-1": 304, "symmetry": "B3g", "area_percent_of_strongest": "<1", "kinetic_energy_and_motion": "P 99%"}, {"frequency_cm-1": 315, "symmetry": "B2g", "area_percent_of_strongest": 1, "kinetic_energy_and_motion": "P 97%"}, {"frequency_cm-1": 324, "symmetry": "Ag", "area_percent_of_strongest": 64, "kinetic_energy_and_motion": "P 91%"}, {"frequency_cm-1": 328, "symmetry": "B1g", "area_percent_of_strongest": 1, "kinetic_energy_and_motion": "P 100%"}, {"frequency_cm-1": 342, "symmetry": "Ag", "area_percent_of_strongest": 100, "kinetic_energy_and_motion": "P 97%"}, {"frequency_cm-1": 368, "symmetry": "B2g", "area_percent_of_strongest": 18, "kinetic_energy_and_motion": "P 99%; stretches Si–P"}, {"frequency_cm-1": 445, "symmetry": "B2g", "area_percent_of_strongest": "<1", "kinetic_energy_and_motion": "Si 57%, P 43%; stretches Si–P"}, {"frequency_cm-1": 463, "symmetry": "Ag", "area_percent_of_strongest": 47, "kinetic_energy_and_motion": "P 56%, Si 44%; stretches Si–P"}, {"frequency_cm-1": 467, "symmetry": "B1g", "area_percent_of_strongest": "<1", "kinetic_energy_and_motion": "P 99%; stretches P–P"}, {"frequency_cm-1": 469, "symmetry": "B3g", "area_percent_of_strongest": 7, "kinetic_energy_and_motion": "P 90%; stretches P–P"}, {"frequency_cm-1": 474, "symmetry": "Ag", "area_percent_of_strongest": 73, "kinetic_energy_and_motion": "P 89%; stretches P–P"}, {"frequency_cm-1": 484, "symmetry": "B2g", "area_percent_of_strongest": 32, "kinetic_energy_and_motion": "P 94%; stretches P–P"}, {"frequency_cm-1": 496, "symmetry": "B3g", "area_percent_of_strongest": "<1", "kinetic_energy_and_motion": "P 52%, Si 48%; stretches Si–P"}, {"frequency_cm-1": 497, "symmetry": "Ag", "area_percent_of_strongest": 31, "kinetic_energy_and_motion": "P 55%, Si 45%; stretches Si–P"}, {"frequency_cm-1": 501, "symmetry": "B1g", "area_percent_of_strongest": 18, "kinetic_energy_and_motion": "Si 56%, P 44%; stretches Si–P"}, {"frequency_cm-1": 514, "symmetry": "B2g", "area_percent_of_strongest": "<1", "kinetic_energy_and_motion": "Si 52%, P 48%; stretches Si–P"}], "optical_modes_by_where_symmetry_allows_them": {"Raman": "7Ag + 5B1g + 7B2g + 5B3g", "infrared": "9B1u + 7B2u + 9B3u", "neither Raman nor infrared": "8Au"}, "mean_electronic_permittivity": 11.96}, "structure": {"cell": {"a": 5.886, "b": 9.886, "c": 6.114}, "sites": [["Al", "4a", 0, 0, 0], ["Si", "4c", 0.0001, 0.25, 0.4378], ["P", "4c", 0.1136, 0.25, 0.0878], ["P", "8d", 0.1101, 0.0588, 0.6068]], "relaxed_in": "r²SCAN", "starting_structure": "a measured one from the Crystallography Open Database"}, "ground_state": {"method": "r²SCAN", "program": "dft", "energy_above_hull_meV_per_atom": 12, "magnetic_order": "none"}, "notes_on_the_results": {"notes": ["The line at 474 cm⁻¹ is 73% as strong as the strongest, so the calculation's error could make them change places.", "In the vibration at 342 cm⁻¹, with the largest move of an atom taken as 0.1 Å, the first-order changes of length include +0.03 to +0.06 Å for Si–P (2.24 to 2.28 Å long, and changing most at 2.24) and −0.09 to +0.07 Å for Al–P (2.46 to 2.62 Å long, and changing most at 2.56).", "For the three strongest lines, the sites with at least 15% of the kinetic energy are: P2 (75%) and P1 (22%) in the Ag line at 342 cm⁻¹; P2 (79%) in the Ag line at 474 cm⁻¹; P2 (59%) and P1 (32%) in the Ag line at 324 cm⁻¹. An element's sites are numbered in the structure's order.", "With a least direct gap of only 1.51 eV in r²SCAN, the Raman strengths are rough, and in our test a gap of 1.2 eV gave ZnO the wrong strongest line. They grow fast as a gap narrows, so any error in the gap shows in them, and a laser of 2.33 eV that is near the real gap, or above it, gives other strengths, by resonance.", "A separate calculation of its harmonic spectrum, by frozen waves, found no imaginary mode at its own wavevectors.", "The remaining notes are on the crystal's structure and ground state.", "At its size, the gap in r²SCAN is typically 20 to 40% too narrow, by our tests, and can be under half the real one."]}, "run_times": {"this_property": ["r²SCAN DFPT Γ-point phonons, permittivity and Born charges with their ground state (20 atoms, 48 k-points, 280-point k-mesh for the density and further k-points of its own for the field's response): 88 s on 16 vCPUs (AMD EPYC).", "r²SCAN DFPT Raman tensors and χ⁽²⁾ with their ground state (20 atoms, 48 k-points, 320-point k-mesh for the density and further k-points of its own for the field's response): 3.4 min on 16 vCPUs (AMD EPYC).", "Together these used 77 vCPU-minutes."]}}